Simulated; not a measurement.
{"material": "HfO2 with Sc on 3.12% of the cation sites and H on 1.56% of the anion sites, stress-free", "wanted": "its permittivity, stiffness and piezoelectric constants", "series": ["HfO2 with 1 Sc on cation sites and 1 X on anion sites, in a cell of 32 formula units, stress-free: the element X changes", "Fluorite oxides with 1 Sc on cation sites and 1 H on anion sites, in a cell of 32 formula units, stress-free: the host changes", "HfO2 with 1 X on cation sites and 1 H on anion sites, in a cell of 32 formula units, stress-free: the element X changes", "HfO2 with n Sc on cation sites and n H on anion sites, in a cell of 32 formula units, stress-free: the number n changes"], "method": "Plane-wave PAW DFT in our DFT code, at 0 K, in a neutral periodic cell of 32 formula units, Hf31ScO63H, with a smooth cutoff centred at 570 eV (510 in HSE06). Structures were searched with the learned potential PET-MAD, and relaxed on the forces of r²SCAN+rVV10. The cations are in one fixed quasi-random arrangement. Vacancies and guest anions are on the lowest sites that a search of each stress-free phase found. The search for the tetragonal phase leans against forms in which Hf and Zr lose their eighth bond, so such a form can lie lower. The cell's edges are relaxed and its angles held, but for the monoclinic one. Values in r²SCAN, PBEsol, LDA and HSE06 are each relaxed again in that functional, on its own lattice. Gaps are between the last filled and the first empty level on four k-points that include Γ, after a search for lower electronic states. Optical permittivities and Born charges are by perturbation theory, on k-points that our DFT code refines. The ions' harmonic response, the stiffness and the Berry phases are by finite differences on the k-point (¼, ¼, ¼), and in HSE06 on those four points.", "definitions": "Permittivities are relative and at fixed strain, stiffnesses are at fixed field, and piezoelectric constants are the proper ones. All are those of one domain, with no part from moving walls, hopping defects or a change of phase. Axes 1, 2 and 3 are x, y and z, which lie along or near each cell's a, b and c. In the polar phase a is the long axis, and c points along the polarisation as counted from the fluorite structure. The tetragonal phase has a cell like the fluorite's, and its fourfold axis is that of its largest shift, which is usually a. d33f is along c, with the plane across it clamped. A mean is a third of the trace. The effective polar frequency is that at which one vibration with all the Born charges' strength would give the ions' part of the permittivity. The shifts are means along axis 3, for a field or a strain along it, and linearity is tested only there. Coordinations are Hoppe's effective ones.", "known_errors": ["Mean errors of r²SCAN+rVV10 against measurements at room temperature, with marks that were set beforehand: monoclinic and polar fluorites' static permittivity, 17% on 4 values (mark 25%); bulk yttria-stabilised zirconia's static permittivity, 21% on 4 values (mark 20%) and 44% on 1 change with doping, which misses; doped tetragonal and cubic films' static permittivity, 41% on 6 values (mark 25%), which misses; yttria-stabilised zirconia's optical permittivity, 9% on 1 value (mark 10%).", "For HfO2 and its alloys alone, the sizes were off by these amounts: static permittivity −31 to +145% (8 values).", "For ZrO2 and its alloys alone, the sizes were off by these amounts: static permittivity −11 to +27% (6 values); optical permittivity +9% (1 value).", "Laboratories differ by up to about half on these permittivities. Stiffnesses, piezoelectric constants, strained films and uncompensated vacancies weren't checked against measurements.", "Against denser k-meshes, in one or two doped cells, the semilocal permittivities, stiffnesses and e33 moved by 0.2% at most, and the shears' e by under 2%, but the one k-point splits tetragonal HfO2's two equal principal values by up to 6%.", "In 16 polar cells VASP, along our DFT code's patterns of shifts, differed on average by 2.9% in the ions' part of ε33, 3.7% in e33 and 0.6% in C33.", "In 3 doped hafnias, the standard deviation between two or three quasi-random arrangements was 0 to 2% in the monoclinic phase's mean static permittivity, 1 to 5% in the polar one's, 18 to 39% in the tetragonal one's and 7 to 43% in e33.", "In 5 doped zirconias, the standard deviation between two or three quasi-random arrangements was 0 to 1% in the monoclinic phase's mean static permittivity, 1 to 10% in the polar one's, 2 to 7% in the tetragonal one's and 3 to 32% in e33."], "doubts": ["Some of these results are doubtful; see the notes after them."], "phases": {"polar orthorhombic (Pca2₁)": {"mean_static_permittivity": {"r²SCAN+rVV10": 20.8, "r²SCAN": 21.4, "PBEsol": 22.1, "LDA": 20.9, "HSE06": 20.6}, "static_permittivity_11_22_33": {"r²SCAN+rVV10": [18.5, 22.3, 21.4], "r²SCAN": [19.0, 23.1, 22.1], "PBEsol": [19.7, 24.2, 22.3], "LDA": [18.8, 22.9, 21.0], "HSE06": [18.2, 22.1, 21.4]}, "mean_optical_permittivity": {"r²SCAN+rVV10": 4.74, "r²SCAN": 4.71, "PBEsol": 5.14, "LDA": 5.17, "HSE06": 4.42}, "e33_C_per_m2": {"r²SCAN+rVV10": -1.32, "r²SCAN": -1.2, "PBEsol": -1.27, "LDA": -1.4, "HSE06": -1.22}, "e31_C_per_m2": {"r²SCAN+rVV10": -1.51, "r²SCAN": -1.75, "PBEsol": -1.48, "LDA": -1.22, "HSE06": -1.77}, "e32_C_per_m2": {"r²SCAN+rVV10": -1.42, "r²SCAN": -1.42, "PBEsol": -1.37, "LDA": -1.33, "HSE06": -1.37}, "e15_C_per_m2": {"r²SCAN+rVV10": -0.23, "r²SCAN": -0.29, "PBEsol": -0.23, "LDA": -0.16, "HSE06": -0.3}, "e24_C_per_m2": {"r²SCAN+rVV10": 0.6, "r²SCAN": 0.59, "PBEsol": 0.64, "LDA": 0.67, "HSE06": 0.5}, "d33_pm_per_V": {"r²SCAN+rVV10": -1.9, "r²SCAN": -1.4, "PBEsol": -1.9, "LDA": -2.4, "HSE06": -1.5}, "d31_pm_per_V": {"r²SCAN+rVV10": -2.4, "r²SCAN": -3.5, "PBEsol": -2.5, "LDA": -1.4, "HSE06": -3.7}, "d32_pm_per_V": {"r²SCAN+rVV10": -1.9, "r²SCAN": -1.8, "PBEsol": -1.9, "LDA": -1.9, "HSE06": -1.6}, "d15_pm_per_V": {"r²SCAN+rVV10": -2.4, "r²SCAN": -3.1, "PBEsol": -2.5, "LDA": -1.6, "HSE06": -3.3}, "d24_pm_per_V": {"r²SCAN+rVV10": 6.2, "r²SCAN": 6.2, "PBEsol": 7.2, "LDA": 7.1, "HSE06": 5.2}, "d33f_pm_per_V": {"r²SCAN+rVV10": -3.26, "r²SCAN": -2.94, "PBEsol": -3.27, "LDA": -3.49, "HSE06": -2.95}, "C11_C22_C33_GPa": {"r²SCAN+rVV10": [408, 412, 405], "r²SCAN": [386, 411, 407], "PBEsol": [389, 393, 387], "LDA": [426, 412, 401], "HSE06": [380, 417, 413]}, "C23_C13_C12_GPa": {"r²SCAN+rVV10": [133, 119, 156], "r²SCAN": [132, 111, 146], "PBEsol": [130, 118, 151], "LDA": [139, 134, 170], "HSE06": [132, 107, 143]}, "C44_C55_C66_GPa": {"r²SCAN+rVV10": [96, 98, 138], "r²SCAN": [94, 92, 133], "PBEsol": [89, 91, 130], "LDA": [94, 100, 140], "HSE06": [97, 91, 132]}, "Hill_bulk_and_shear_moduli_GPa": {"r²SCAN+rVV10": [227, 119], "r²SCAN": [220, 116], "PBEsol": [219, 111], "LDA": [236, 118], "HSE06": [219, 117]}, "gap_eV": {"r²SCAN+rVV10": 4.79, "r²SCAN": 4.8, "PBEsol": 4.24, "LDA": 4.24, "HSE06": 5.98}, "lattice_constants_A": {"r²SCAN+rVV10": [5.226, 5.017, 5.045], "r²SCAN": [5.242, 5.028, 5.061], "PBEsol": [5.223, 5.016, 5.043], "LDA": [5.177, 4.976, 4.999], "HSE06": [5.24, 5.033, 5.063]}, "what_explains_them_in_r²SCAN+rVV10": {"volume_per_cation_site_A3": 33.07, "density_g_per_cm3": 10.335, "by_element": {"Sc": {"coordination": 6.9, "bond_A": 2.15, "bader_charge_e": 2.11, "mean_born_charge_e": 3.88, "shift_against_O_pm_per_MV_per_cm": 0.78, "shift_against_O_pm_per_percent_of_strain": -1.38}, "Hf": {"coordination": 6.8, "bond_A": 2.13, "bader_charge_e": 2.73, "mean_born_charge_e": 5.19, "shift_against_O_pm_per_MV_per_cm": 0.67, "shift_against_O_pm_per_percent_of_strain": -0.97}, "O": {"coordination": 3.4, "bond_A": 2.129, "bader_charge_e": -1.37, "mean_born_charge_e": -2.6}, "H": {"coordination": 3.0, "bond_A": 2.173, "bader_charge_e": -0.66, "mean_born_charge_e": -0.97, "shift_against_O_pm_per_MV_per_cm": -0.56, "shift_against_O_pm_per_percent_of_strain": 0.55}}, "largest_shear_stress_that_the_held_shape_leaves_GPa": 0.2, "anions'_mean_polar_shift_A": 0.284, "vacancies'_and_guest_anions'_sites": [{"what": "H", "bonded_sites": ["Hf", "Hf", "Sc"], "nearest_dopant_A": 2.0}], "effective_polar_frequency_per_cm": 317, "ions'_part_of_the_permittivity_33": {"linear": 16.8, "between fields of ±1 MV/cm": 16.8}, "with_the_ions_clamped": {"e33_C_per_m2": 0.61, "C33_GPa": 450}, "ions'_part_of_e33_C_per_m2": {"linear": -1.93, "between strains of ±0.5%": -1.93}}}, "tetragonal (P4₂/nmc)": {"mean_static_permittivity": {"r²SCAN+rVV10": 76.5, "r²SCAN": 118.5, "PBEsol": 83.1, "LDA": 54.5, "HSE06": 81.5}, "static_permittivity's_principal_values": {"r²SCAN+rVV10": [17.1, 101.7, 110.6], "r²SCAN": [17.2, 160.8, 177.7], "PBEsol": [18.3, 113.5, 117.6], "LDA": [18.4, 71.8, 73.4], "HSE06": [17.5, 112.6, 114.5]}, "mean_optical_permittivity": {"r²SCAN+rVV10": 4.78, "r²SCAN": 4.74, "PBEsol": 5.2, "LDA": 5.24, "HSE06": 4.47}, "Hill_bulk_and_shear_moduli_GPa": {"r²SCAN+rVV10": [202, 69]}, "gap_eV": {"r²SCAN+rVV10": 4.99, "r²SCAN": 5.03, "PBEsol": 4.32, "LDA": 4.19, "HSE06": 6.0}, "lattice_constants_A": {"r²SCAN+rVV10": [5.169, 5.045, 5.045], "r²SCAN": [5.197, 5.057, 5.057], "PBEsol": [5.16, 5.043, 5.043], "LDA": [5.095, 5.001, 5.001], "HSE06": [5.182, 5.057, 5.057]}, "share_of_Hf_and_Zr_with_eight_bonds_of_those_that_vacancies_allow": {"r²SCAN+rVV10": 1.0, "r²SCAN": 1.0, "PBEsol": 1.0, "LDA": 1.0, "HSE06": 1.0}, "what_explains_them_in_r²SCAN+rVV10": {"volume_per_cation_site_A3": 32.89, "density_g_per_cm3": 10.394, "by_element": {"Sc": {"coordination": 6.6, "bond_A": 2.141, "bader_charge_e": 2.11, "mean_born_charge_e": 3.92, "shift_against_O_pm_per_MV_per_cm": 4.61}, "Hf": {"coordination": 6.6, "bond_A": 2.138, "bader_charge_e": 2.74, "mean_born_charge_e": 5.27, "shift_against_O_pm_per_MV_per_cm": 4.09}, "O": {"coordination": 3.3, "bond_A": 2.139, "bader_charge_e": -1.37, "mean_born_charge_e": -2.64}, "H": {"coordination": 2.4, "bond_A": 2.093, "bader_charge_e": -0.64, "mean_born_charge_e": -0.96, "shift_against_O_pm_per_MV_per_cm": -3.43}}, "largest_shear_stress_that_the_held_shape_leaves_GPa": 0.3, "anions'_mean_tetragonal_shift_along_a_b_c_A": [0.26, 0.0, 0.0], "vacancies'_and_guest_anions'_sites": [{"what": "H", "bonded_sites": ["Hf", "Hf", "Hf", "Sc"], "nearest_dopant_A": 2.1}], "effective_polar_frequency_per_cm": 151, "ions'_part_of_the_permittivity_33": {"linear": 101.3, "between fields of ±1 MV/cm": 100.9}}}, "monoclinic (P2₁/c)": {"mean_static_permittivity": {"r²SCAN+rVV10": 17.1, "r²SCAN": 17.4, "PBEsol": 18.0, "LDA": 17.2, "HSE06": 16.8}, "static_permittivity's_principal_values": {"r²SCAN+rVV10": [14.1, 17.8, 19.3], "r²SCAN": [14.5, 18.1, 19.7], "PBEsol": [14.9, 18.6, 20.5], "LDA": [14.2, 17.9, 19.7], "HSE06": [14.2, 17.3, 18.8]}, "mean_optical_permittivity": {"r²SCAN+rVV10": 4.58, "r²SCAN": 4.55, "PBEsol": 4.95, "LDA": 4.98, "HSE06": 4.27}, "Hill_bulk_and_shear_moduli_GPa": {"r²SCAN+rVV10": [196, 103]}, "gap_eV": {"r²SCAN+rVV10": 4.61, "r²SCAN": 4.61, "PBEsol": 4.0, "LDA": 3.97, "HSE06": 5.75}, "lattice_constants_A": {"r²SCAN+rVV10": [5.263, 5.093, 5.177], "r²SCAN": [5.293, 5.116, 5.175], "PBEsol": [5.271, 5.099, 5.17], "LDA": [5.216, 5.05, 5.135], "HSE06": [5.299, 5.128, 5.17]}, "what_explains_them_in_r²SCAN+rVV10": {"angles_deg": [90.0, 90.0, 99.4], "volume_per_cation_site_A3": 34.23, "density_g_per_cm3": 9.987, "by_element": {"Sc": {"coordination": 6.8, "bond_A": 2.145, "bader_charge_e": 2.11, "mean_born_charge_e": 3.88, "shift_against_O_pm_per_MV_per_cm": 0.57}, "Hf": {"coordination": 6.7, "bond_A": 2.124, "bader_charge_e": 2.72, "mean_born_charge_e": 5.12, "shift_against_O_pm_per_MV_per_cm": 0.49}, "O": {"coordination": 3.5, "bond_A": 2.126, "bader_charge_e": -1.36, "mean_born_charge_e": -2.57}, "H": {"coordination": 2.9, "bond_A": 2.124, "bader_charge_e": -0.63, "mean_born_charge_e": -0.9, "shift_against_O_pm_per_MV_per_cm": -0.05}}, "largest_shear_stress_that_the_held_shape_leaves_GPa": 0.2, "vacancies'_and_guest_anions'_sites": [{"what": "H", "bonded_sites": ["Hf", "Hf", "Sc"], "nearest_dopant_A": 2.0}], "effective_polar_frequency_per_cm": 352, "ions'_part_of_the_permittivity_33": {"linear": 13.1, "between fields of ±1 MV/cm": 13.1}}}}, "changes": {"from": "HfO2, stress-free", "the polar phase's mean static permittivity": {"r²SCAN+rVV10": -0.1, "r²SCAN": -0.2, "PBEsol": -0.2, "LDA": -0.2, "HSE06": -0.2, "methods_agree_on_the_sign": "too close to tell"}, "the polar phase's e33, in C/m²": {"r²SCAN+rVV10": 0.08, "r²SCAN": 0.07, "PBEsol": 0.07, "LDA": 0.07, "HSE06": 0.08, "methods_agree_on_the_sign": "yes"}, "the polar phase's d33 with its plane clamped, in pm/V": {"r²SCAN+rVV10": 0.16, "r²SCAN": 0.16, "PBEsol": 0.15, "LDA": 0.15, "HSE06": 0.16, "methods_agree_on_the_sign": "yes"}, "the tetragonal phase's mean static permittivity": {"r²SCAN+rVV10": -3.1, "r²SCAN": -3.6, "PBEsol": -2.3, "LDA": -1.7, "HSE06": 0.2, "methods_agree_on_the_sign": "too close to tell"}, "the monoclinic phase's mean static permittivity": {"r²SCAN+rVV10": -0.2, "r²SCAN": -0.2, "PBEsol": -0.2, "LDA": -0.3, "HSE06": -0.2, "methods_agree_on_the_sign": "too close to tell"}}, "r²SCAN+rVV10_structure_of_the_polar_phase": {"cell_A": [[10.453, 0.0, 0.0], [0.0, 10.034, 0.0], [0.0, 0.0, 10.09]], "fractional_positions": {"Sc": "0.9793 0.9832 0.9956", "Hf": "0.9836 0.9910 0.5009; 0.0163 0.7595 0.7513; 0.0157 0.7603 0.2494; 0.9837 0.4909 0.9989; 0.9833 0.4928 0.5012; 0.0151 0.2573 0.7495; 0.0146 0.2621 0.2555; 0.7677 0.9910 0.7509; 0.7687 0.9914 0.2482; 0.7342 0.7592 0.0012; 0.7335 0.7597 0.5002; 0.7658 0.4911 0.7503; 0.7665 0.4922 0.2494; 0.7349 0.2564 0.0001; 0.7333 0.2582 0.5000; 0.4832 0.9906 0.0003; 0.4832 0.9909 0.5003; 0.5166 0.7589 0.7502; 0.5163 0.7598 0.2508; 0.4855 0.4925 0.9997; 0.4838 0.4913 0.4997; 0.5167 0.2581 0.7496; 0.5171 0.2582 0.2501; 0.2649 0.9898 0.7519; 0.2646 0.9905 0.2506; 0.2321 0.7601 0.0008; 0.2334 0.7588 0.5002; 0.2659 0.4922 0.7491; 0.2666 0.4920 0.2487; 0.2390 0.2610 0.9972; 0.2344 0.2588 0.4997", "O": "0.8671 0.8527 0.8746; 0.8825 0.8543 0.6252; 0.8677 0.8558 0.3757; 0.8789 0.8496 0.1260; 0.9346 0.5879 0.8182; 0.8153 0.5892 0.5684; 0.9342 0.5890 0.3186; 0.8149 0.5864 0.0667; 0.8667 0.3539 0.8748; 0.8825 0.3549 0.6246; 0.8675 0.3546 0.3750; 0.8864 0.3532 0.1244; 0.9331 0.0894 0.8162; 0.8155 0.0887 0.5679; 0.9360 0.0894 0.3185; 0.8213 0.0916 0.0712; 0.6171 0.8954 0.8759; 0.6324 0.8955 0.6255; 0.6172 0.8953 0.3753; 0.6318 0.8966 0.1251; 0.6839 0.6607 0.8185; 0.5654 0.6614 0.5679; 0.6844 0.6611 0.3181; 0.5657 0.6614 0.0695; 0.6168 0.3947 0.8745; 0.6327 0.3951 0.6247; 0.6174 0.3954 0.3747; 0.6349 0.3939 0.1246; 0.6833 0.1601 0.8189; 0.5655 0.1609 0.5684; 0.6846 0.1608 0.3184; 0.5654 0.1601 0.0685; 0.3677 0.8540 0.8756; 0.3821 0.8548 0.6257; 0.3672 0.8546 0.3754; 0.3822 0.8554 0.1254; 0.4346 0.5885 0.8179; 0.3158 0.5889 0.5684; 0.4341 0.5889 0.3179; 0.3152 0.5879 0.0675; 0.3673 0.3551 0.8743; 0.3830 0.3544 0.6244; 0.3667 0.3552 0.3738; 0.3853 0.3553 0.1237; 0.4324 0.0899 0.8199; 0.3150 0.0892 0.5693; 0.4334 0.0892 0.3187; 0.3108 0.0893 0.0683; 0.1187 0.8928 0.8747; 0.1322 0.8955 0.6251; 0.1174 0.8954 0.3760; 0.1320 0.8947 0.1264; 0.1836 0.6594 0.8193; 0.0661 0.6613 0.5692; 0.1844 0.6608 0.3187; 0.0665 0.6580 0.0704; 0.1171 0.3934 0.8756; 0.1332 0.3950 0.6249; 0.1168 0.3967 0.3755; 0.1339 0.3860 0.1248; 0.1818 0.1592 0.8230; 0.0659 0.1617 0.5674; 0.1830 0.1619 0.3159", "H": "0.0674 0.1619 0.0733"}}, "notes_on_the_results": {"doubts": ["The methods disagree widely on the tetragonal phase's mean static permittivity: from 54.5 to 118.5."]}, "run_times": ["one phase's search with PET-MAD, and its r²SCAN+rVV10 relaxations in our DFT code, 6 runs (96 atoms): 470 to 2,682 s each on 8 vCPUs (AMD EPYC, Intel Xeon).", "r²SCAN+rVV10 relaxations and responses to fields and strains, for 3 phases, in our DFT code (96 atoms): 5,631 s on 16 vCPUs (AMD EPYC).", "the phases relaxed again in r²SCAN, in our DFT code, with steps from PET-MAD (96 atoms): 416 s on 8 vCPUs (Intel Xeon).", "r²SCAN relaxations and responses to fields and strains, for 3 phases, in our DFT code (96 atoms): 1,891 s on 16 vCPUs (Intel Xeon).", "the phases relaxed again in PBEsol, in our DFT code, with steps from PET-MAD (96 atoms): 131 s on 8 vCPUs (AMD EPYC).", "PBEsol relaxations and responses to fields and strains, for 3 phases, in our DFT code (96 atoms): 2,396 s on 16 vCPUs (Intel Xeon).", "the phases relaxed again in LDA, in our DFT code, with steps from PET-MAD (96 atoms): 280 s on 8 vCPUs (Intel Xeon).", "LDA relaxations and responses to fields and strains, for 3 phases, in our DFT code (96 atoms): 1,531 s on 16 vCPUs (Intel Xeon).", "HSE06 relaxations and responses to fields and strains, for 3 phases, in our DFT code (96 atoms): 509 s on one H100."]}